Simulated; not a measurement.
{"formula": "BaGd2S4", "space_group": "Pnma", "property": "magnetic ground state among collinear orders", "method": {"name": "r²SCAN+rVV10", "program": "dft", "known_error": "On compounds whose moments are Gd's in our tests, it told rightly whether a magnet has a net moment or is an antiferromagnet in 74 of 88, and gave a net moment to 14 of the 68 antiferromagnets. Its competing phases and elements may have used one too. Put on one zero, their energies agreed within 0.13 meV per atom in nine of ten, but about one magnetic run in fifty ended in another state."}, "notes": ["The moments are spins alone, and a site's is that within a sphere whose radius is about 0.4 of its atom's shortest bond.", "A label such as Gd1 counts that element's sites, in the structure's order.", "The gap in r²SCAN+rVV10 is typically 20 to 30% too narrow, by our tests."], "caution": "Some of these results are doubtful; see the notes after them.", "structure": {"cell": {"a": 12.236, "b": 4.077, "c": 14.593}, "sites": [["Ba", "4c", 0.2442, 0.25, 0.1605], ["Gd", "4c", 0.0717, 0.25, 0.3919], ["Gd", "4c", 0.0777, 0.25, 0.8972], ["S", "4c", 0.0798, 0.25, 0.5786], ["S", "4c", 0.2908, 0.25, 0.8318], ["S", "4c", 0.3725, 0.25, 0.5224], ["S", "4c", 0.4804, 0.25, 0.2827]], "relaxed_in": "r²SCAN+rVV10", "starting_structure": "a calculated one from the Materials Project"}, "values": {"magnetic_order": "antiferromagnetic", "kind_of_order_is_decided_in_this_method": false, "net_moment_μB_per_formula_unit": 0.0, "site_moments_μB": {"Gd1": [6.96, -6.96], "Gd2": [6.96, -6.96], "S4": [0.03, -0.03]}, "list_of_orders": [{"order": "spins opposed in all of the Gd1–Gd1 pairs at 4.08 Å, all of the Gd2–Gd2 pairs at 4.08 Å, half at 4.09 Å, half of the Gd1–Gd2 pairs at 5.03 Å and all at 7.22 Å", "energy_meV_per_magnetic_atom": -1.5}, {"order": "spins opposed in all of the Gd1–Gd1 pairs at 4.08 Å, all of the Gd2–Gd2 pairs at 4.08 Å, half at 4.09 Å, half of the Gd1–Gd2 pairs at 5.03 Å and none at 7.22 Å", "energy_meV_per_magnetic_atom": -1.4}, {"order": "the ground state's order (spins opposed in none of the Gd1–Gd1 pairs at 4.08 Å, none of the Gd2–Gd2 pairs at 4.08 Å, all at 4.09 Å and none of the Gd1–Gd2 pairs at 5.03 Å)", "energy_meV_per_magnetic_atom": -1.3}, {"order": "parallel spins", "energy_meV_per_magnetic_atom": 0}]}, "ground_state": {"method": "r²SCAN+rVV10", "program": "dft", "energy_above_hull_meV_per_atom": 0}, "notes_on_the_results": {"notes": ["By their coarse meshes of k-points, the list's energies can be several meV off.", "The magnetic order is undecided, since the lowest states are too close to rank with confidence. One of them has a net moment of 3.5 μB per formula unit, and the values are for another. Spins are parallel out to 4.08 Å, and opposed in all of the Gd2–Gd2 pairs at 4.09 Å and in all of the Gd1–Gd1 pairs at 4.14 Å.", "No state is clearly lower than this one, of those found from 53 collinear starts. The list's distances and energies, per Gd, are from rougher runs with fewer k-points, on the structure relaxed from parallel spins. With the full k-points, and relaxed only where that promised a gain, this state lies 1.2 meV per Gd below parallel spins. Relaxing this order promised next to no gain, so its structure is the one to which the parallel start relaxed. The gap depends on the order: in r²SCAN+rVV10 and on the same k-points, another state, with a net moment of 3.5 μB per formula unit, has a gap that is 0.06 eV narrower. In the rougher runs, an opposed order at −1.4 meV per Gd has a gap in r²SCAN+rVV10 that is 0.30 eV wider than parallel spins'. The list leaves out further states, from −1.2 up."]}}